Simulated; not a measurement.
{"film": "silicon-rich hydrogenated amorphous silicon nitride (SiN:H) with 13% H", "guest": "Cu", "charge": "+1", "method": "Plane-wave PAW DFT in our DFT code, at Γ, in fixed periodic cells with one added atom of the guest. Many starts were proposed by a learned potential, and r²SCAN found every structure here, with a cutoff of 330 eV, coarse grids and a held total spin. Energies are single points at those structures, with a free spin and the program's search for lower electronic states, in r²SCAN, r²SCAN+rVV10 and PBEsol at 570 eV, and in HSE06 and DD-PBE0 at 510 eV. (The cutoffs are smooth, and the program's warnings quote their upper ends, 10% higher.) Another method may prefer another site, spin or path than r²SCAN's. DD-PBE0 is PBE0 with 1/ε∞ of exact exchange, here 0.25. A full shell with a wide gap was tested for a magnetic state only in r²SCAN. There is no spin–orbit coupling, and no thermal or zero-point term. A cell's highest filled and lowest empty Kohn–Sham levels are given where they lie at the guest, shifted for its images, which can put them outside the gap.", "cells": "The film is modelled by 5 periodic cells, with no surface, which were chosen from 12 for a low energy and a wide gap. Each was built from chosen groups, with no dangling bond, by Wooten, Winer and Weaire's bond switching on our own rough springs, at a chosen 2.6 g/cm³, so its chemistry is assumed, and a deposited film has more defects. The learned potential PET-MAD-S 1.6 then relaxed each, with or without a brief anneal, and kept whichever of 50 or more local disturbances lowered it, and r²SCAN+rVV10 relaxed it to zero stress. This record uses 2 of them.", "check_against_measurements": "This film and charge haven't been checked. In the method's main check, which it missed, singly charged ions' barriers in SiO₂ and As₂Se₃ were about a quarter too low. Six looser comparisons were from 56% too low to 31% too high, and four disputed or doubtful measurements were missed by factors of 2 to 9.", "known_errors": "Cells' barriers scatter by a median 21% of their mean. A missed chain leaves a barrier too high, and a missed site too low. Searched twice as hard from another seed, 11 barriers under 2.8 eV moved by a mean of 7% (37% at worst). Higher ones are usually too high: 11 moved by a mean of 12% (39% at worst), mostly downwards. The RPA, at r²SCAN's structures, differed from 113 full shells' barriers by a mean of 4%, and VASP's r²SCAN from 14 barriers by 1%. In cells four times as large, 9 barriers at charge +1 moved by a mean of 1.4%, and 3 other saddles weren't found again. Real films have rarer and deeper traps, and other defects, than a few small cells do.", "film_alone": {"atoms_in_a_cell": {"Si": 52, "N": 56, "H": 16}, "density_g_per_cm3": 2.63, "r²SCAN_permittivity_at_Γ_as_a_median_of_three_cells": {"static": 7.06, "optical": 4.07}, "gap_at_Γ_eV": {"r²SCAN": 2.62, "r²SCAN+rVV10": 2.59, "PBEsol": 2.21, "HSE06": 3.29, "DD-PBE0": 4.03}, "flaws_summed_over_these_cells": {"Si with 3 bonds": 2}}, "definitions": "A cell's barrier is the highest top on the lowest chain of hops found that takes the guest from its lowest site to a site at least 10 Å away, and counts from the lowest site. The search, in r²SCAN, pulled the guest from the low sites in many directions, ran elastic bands between some of them, converged the saddles that mattered, and relaxed to both sides of each. The other methods were run only at the first site and r²SCAN's one or two highest tops, so they can miss their own highest. It's that atom's own barrier, with no field and no other defect. The charge is the whole cell's, and the barrier has no correction for its images. The film's strain energy is that of its atoms as they stand, with the guest taken away, over the untouched film. Its lasting change compares the last site with the first, each emptied and relaxed. Two of the film's atoms count as bonded up to 0.33 Å over their covalent radii's sum, unless both are Si, Ge, B or P and they share two or more N, O or C neighbours. A bond is listed as broken or made only if their distance also changes by over 0.5 Å, and a metal's contacts with metals, Si or Ge aren't listed.", "this_charge's_mean_energy_over_the_stablest_at_mid-gap_eV": {"r²SCAN": 0.0, "HSE06": 0.0}, "mean_barrier_eV": {"r²SCAN": 1.54, "r²SCAN+rVV10": 1.56, "PBEsol": 1.37, "HSE06": 1.67, "DD-PBE0": 1.67}, "methods_spread_percent_of_r²SCAN's": 19, "methods_agree_on_the_cells'_order": true, "rates": {"about": "log₁₀ of the rate a second of such a move, from each method's mean barrier, with an assumed prefactor of 10¹³ a second, no field, and the film and the charge unchanged. An error of 0.2 eV is 1.5 powers of ten at 400 °C.", "100 °C": {"r²SCAN": -7.8, "r²SCAN+rVV10": -8.1, "PBEsol": -5.5, "HSE06": -9.6, "DD-PBE0": -9.6, "r²SCAN's_slowest_and_fastest_cells": [-8.0, -7.6]}, "400 °C": {"r²SCAN": 1.5, "r²SCAN+rVV10": 1.3, "PBEsol": 2.7, "HSE06": 0.5, "DD-PBE0": 0.5, "r²SCAN's_slowest_and_fastest_cells": [1.4, 1.6]}}, "by_cell": {"cell 1": {"search": "182 pulls and 12 bands met 76 sites and 17 converged saddles, in 8,689 force calls, of which the last 3,857 gained little or nothing.", "barrier_eV": {"r²SCAN": 1.52, "r²SCAN+rVV10": 1.55, "PBEsol": 1.32, "HSE06": 1.68, "DD-PBE0": 1.68, "RPA on r²SCAN's orbitals, at Γ only, with a screening cutoff of 400 eV": 2.05}, "r²SCAN": {"lowest_site": {"film's_bonds_changed": "none", "neighbours_Å": "N 1.95, N 2.00, N 2.47", "cell's_moment_μB": 0, "film's_strain_energy_eV": 0.46, "atoms_within_3.6_Å_of_the_guest_xyz": "N 1.47 -1.28 -0.17; N -1.17 1.62 -0.13; H 1.73 0.88 1.45; H 2.31 -0.73 0.04; N -1.85 -0.65 -1.50; N -1.35 -1.80 1.42; Si -2.17 -1.83 -0.17; Si -2.53 0.93 -1.14; Si -0.21 2.72 -1.20; Si 1.54 -1.73 -1.93; Si -1.36 2.16 1.60; N 1.39 2.64 -0.52; Si 1.60 2.33 1.17; N 0.78 -0.67 -3.03; Si 1.46 -2.85 0.75; Si -2.02 -0.61 2.55; Si -0.96 -0.96 -3.08; N -1.51 1.03 2.95; N 0.17 2.95 1.86"}, "highest_top": {"distance_from_the_lowest_site_Å": 8.7, "film's_bonds_changed_since_then": "none", "neighbours_Å": "H 1.71, N 2.25, Si 2.26, Si 2.28, Si 2.29, N 2.60, Si 2.87", "cell's_moment_μB": 0, "lowest_empty_level": {"over_the_film's_valence_edge_eV": 1.68, "share_on_the_guest": 0.17}, "film's_strain_energy_eV": 1.32, "atoms_within_3.6_Å_of_the_guest_xyz": "H -1.70 -0.03 0.21; N -0.63 2.16 0.03; Si 0.70 1.83 -1.12; Si 0.99 -1.43 1.47; Si 2.21 0.59 0.17; Si -1.94 -1.52 0.41; N -0.68 -2.03 1.47; H -1.55 2.05 -0.40; Si -0.21 0.44 -2.83; N -1.96 -2.17 -1.17; N 1.15 -0.76 3.06; N 2.79 1.18 1.68; H -2.14 1.96 -2.03; Si -1.94 -1.36 -2.68"}, "hops": [{"top_eV": 1.2, "neighbours_at_the_top_Å": "N 2.01, N 2.31, Si 2.47, N 2.50", "next_site_eV": 0.28, "neighbours_there_Å": "H 1.77, N 2.05, N 2.10", "guest_moves_Å": 8.2, "film's_largest_move_Å": 1.4, "lesser_sites_passed": 4}, {"top_eV": 1.14, "neighbours_at_the_top_Å": "N 2.16, N 2.23", "next_site_eV": 0.24, "neighbours_there_Å": "H 1.79, N 2.05, N 2.09", "guest_moves_Å": 0.0, "film's_largest_move_Å": 1.4, "lesser_sites_passed": 1}, {"top_eV": 1.11, "neighbours_at_the_top_Å": "N 2.18, N 2.24", "next_site_eV": 0.77, "neighbours_there_Å": "N 2.13, N 2.15, N 2.61, Si 2.70, Si 2.77", "guest_moves_Å": 3.0, "film's_largest_move_Å": 1.7}, {"top_eV": 1.52, "neighbours_at_the_top_Å": "H 1.71, N 2.25, Si 2.26, Si 2.28, Si 2.29, N 2.60, Si 2.87", "next_site_eV": 0.25, "neighbours_there_Å": "N 1.92, N 1.98, Si 3.02", "guest_moves_Å": 3.9, "film's_largest_move_Å": 1.7}, {"top_eV": 1.19, "neighbours_at_the_top_Å": "H 1.59, H 1.69, H 2.07, N 2.25, N 2.34, Si 2.35", "next_site_eV": 0.87, "neighbours_there_Å": "H 1.57, H 1.63, N 2.03, N 2.37, N 2.47", "guest_moves_Å": 4.8, "film's_largest_move_Å": 0.6, "lesser_sites_passed": 4}, {"top_eV": 1.2, "neighbours_at_the_top_Å": "H 1.52, N 1.93, H 2.20, N 2.53", "next_site_eV": 0.37, "neighbours_there_Å": "H 1.65, H 1.74, N 2.10, N 2.20, N 2.27", "guest_moves_Å": 2.5, "film's_largest_move_Å": 0.9}], "film's_bonds_changed_at_the_end": "none", "lasting_change_in_the_film_eV": 0.0}}, "cell 2": {"search": "152 pulls and 20 bands met 42 sites and 8 converged saddles, in 5,403 force calls, of which the last 3,684 gained little or nothing.", "barrier_eV": {"r²SCAN": 1.55, "r²SCAN+rVV10": 1.57, "PBEsol": 1.42, "HSE06": 1.66, "DD-PBE0": 1.66}, "r²SCAN": {"lowest_site": {"film's_bonds_changed": "none", "neighbours_Å": "N 1.98, N 1.99, N 2.00", "cell's_moment_μB": 0, "film's_strain_energy_eV": 0.58, "atoms_within_3.6_Å_of_the_guest_xyz": "N -0.51 -1.01 -1.63; N -1.37 0.79 1.20; N 1.75 0.98 0.10; H 2.43 0.22 0.20; Si -2.07 -0.80 1.69; Si -2.42 1.54 -0.12; Si 1.96 1.69 -1.48; Si 0.07 -0.03 -2.99; N 1.63 0.38 -2.52; Si -0.54 1.88 2.31; Si 1.74 1.98 1.53; Si 0.17 -2.61 -1.63; Si -2.26 -1.10 -1.83; N -3.05 0.06 -0.87; N -0.20 -3.29 -0.10; Si -1.83 -2.80 0.37; Si -1.12 2.53 -2.10; N 0.72 2.94 -1.71; N -1.13 1.17 -3.18"}, "highest_top": {"distance_from_the_lowest_site_Å": 4.5, "film's_bonds_changed_since_then": "none", "neighbours_Å": "N 2.16, N 2.20, Si 2.25, N 2.26, Si 2.27, Si 2.31, Si 2.51", "cell's_moment_μB": 0, "film's_strain_energy_eV": 1.0, "atoms_within_3.6_Å_of_the_guest_xyz": "N -2.12 -0.40 0.07; N -0.10 1.86 -1.17; Si -1.22 -1.89 -0.15; N -0.33 0.02 2.23; Si 1.64 1.35 -0.82; Si 1.29 -1.61 -1.04; Si -1.90 0.36 1.60; N 2.16 -0.17 -1.57; Si 0.15 -1.67 2.42; Si -1.00 2.82 0.03; N -0.99 -2.52 1.43; N -1.90 2.04 1.35; Si 2.64 1.14 1.50; N 2.18 -2.61 0.01; Si 0.31 1.21 3.34"}, "hops": [{"top_eV": 0.7, "top_is": "a site with next to no barrier beside it", "neighbours_at_the_top_Å": "N 2.02, N 2.04, Si 2.20, N 2.35, Si 2.38", "next_site_eV": 0.52, "neighbours_there_Å": "N 1.95, Si 2.22, Si 2.24, N 2.36", "guest_moves_Å": 2.6, "film's_largest_move_Å": 1.4, "lesser_sites_passed": 1}, {"top_eV": 1.55, "neighbours_at_the_top_Å": "N 2.16, N 2.20, Si 2.25, N 2.26, Si 2.27, Si 2.31, Si 2.51", "next_site_eV": 0.72, "neighbours_there_Å": "N 1.94, Si 2.17, Si 2.25, Si 2.86", "guest_moves_Å": 4.7, "film's_largest_move_Å": 0.8, "lesser_sites_passed": 3}, {"top_eV": 0.92, "neighbours_at_the_top_Å": "N 2.07, Si 2.18, Si 2.24, N 2.39, Si 2.44, N 2.54, Si 2.58", "next_site_eV": 0.31, "neighbours_there_Å": "H 1.56, N 1.93, H 2.16, Si 2.93", "guest_moves_Å": 4.8, "film's_largest_move_Å": 0.6, "lesser_sites_passed": 2}, {"top_eV": 0.63, "top_is": "a site with next to no barrier beside it", "neighbours_at_the_top_Å": "H 1.86, N 1.96, N 2.10", "next_site_eV": 0.63, "neighbours_there_Å": "H 1.86, N 1.96, N 2.10", "guest_moves_Å": 1.2, "film's_largest_move_Å": 0.5}], "film's_bonds_changed_at_the_end": "none", "lasting_change_in_the_film_eV": 0.0}}}, "doubts": ["Some of these results are doubtful; see the notes after them."], "notes_on_the_results": {"doubts": ["In cell 1 a clearly lower chain goes 9.5 Å, so the barrier depends much on the distance that is asked."]}, "run_times": ["further relaxations at one charge, in r²SCAN at the searches' cutoff, in our DFT code, 2 runs (125 atoms): 80 to 92 s each on one H200.", "a stretch of the search for hops, in r²SCAN at the searches' cutoff, in our DFT code, 2 runs (125 atoms): 545 to 672 s each on one H200.", "bands that could complete a lower chain, in r²SCAN at the searches' cutoff, in our DFT code, 3 runs (125 atoms): 16 to 59 s each on one H100.", "a stretch of the search for hops, in r²SCAN at the searches' cutoff, in our DFT code (125 atoms): 439 s on one H100.", "single points in r²SCAN, with the search for lower states, in our DFT code, 6 runs (124 to 125 atoms): 90 to 701 s each on 8 vCPUs (AMD EPYC, AMD EPYC 9755, Intel Xeon).", "single points in r²SCAN, then r²SCAN+rVV10, then PBEsol, with the search for lower states, in our DFT code, 4 runs (125 atoms): 117 to 156 s each on 8 vCPUs (AMD EPYC 9755, Intel Xeon).", "single points in HSE06, then DD-PBE0, with the search for lower states, in our DFT code, 3 runs (125 atoms): 14 to 27 s each on one H200.", "single points in HSE06, then DD-PBE0, with the search for lower states, in our DFT code (125 atoms): 14 s on one H100.", "relaxations of the film with the guest taken out, in r²SCAN at the searches' cutoff, in our DFT code, 2 runs (124 atoms): 156 to 249 s each on 4 vCPUs (AMD EPYC, AMD EPYC 9755).", "single point with r²SCAN, then the RPA, in our DFT code (125 atoms): 48 s on one H200.", "single point with r²SCAN, then the RPA, in our DFT code (125 atoms): 44 s on one H100."]}